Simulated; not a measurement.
{"formula": "Cu2SiTe3", "space_group": "Cc", "property": "point defect", "of": {"defect": "Cu vacancy", "site": ["Cu", "4a", 0.0127, 0.2534, 0.5045]}, "method": {"name": "HSE06 supercell at one k-point, with the atoms held where r²SCAN+rVV10 left them after a search in PBEsol, and corrected for its size", "program": "VASP 6.6.1, with our DFT code for the band gap and the permittivities, and pydefect 0.10.1 for the correction"}, "notes": ["A shallow level's depth isn't the hybrid's own, since the model takes its mass and permittivity from the study in r²SCAN.", "The remaining notes are on the crystal's structure and ground state.", "The ground state's two gaps alone don't show whether spin–orbit coupling has inverted the bands.", "r²SCAN+rVV10 puts Cu's and Ag's filled d levels too high, so such a compound's gap is typically 0.6 to 1.1 eV too narrow, and can close.", "With spin–orbit coupling a gap in r²SCAN+rVV10 is usually too narrow, unless the bands are inverted, so it needn't be nearer the real one than the gap without."], "caution": "Some of these results are doubtful; see the notes after them.", "structure": {"cell": {"a": 7.191, "b": 12.532, "c": 7.208, "beta": 108.97}, "sites": [["Cu", "4a", 0, 0.0851, 0], ["Cu", "4a", 0.0127, 0.2534, 0.5045], ["Si", "4a", 0.0219, 0.415, 0.0201], ["Te", "4a", 0.3799, 0.084, 0.1345], ["Te", "4a", 0.3858, 0.2481, 0.6329], ["Te", "4a", 0.391, 0.4151, 0.1265]], "relaxed_in": "r²SCAN+rVV10", "starting_structure": "a calculated one from the Materials Project"}, "values": {"host_band_gap_eV": 0.87, "stable_charges": [0, -1], "transition_levels": [{"charges": "0/-1", "above_valence_band_eV": 0.03, "below_conduction_band_eV": 0.84, "kind": "shallow acceptor"}]}, "ground_state": {"method": "r²SCAN+rVV10", "program": "our DFT code", "energy_above_hull_meV_per_atom": 21, "magnetic_order": "none"}, "notes_on_the_results": {"notes": ["Charges from +1 to −1 were calculated, in a supercell of 48 atoms whose images lie 11.0 Å apart. There, at one mean-value k-point, away from Γ, VASP relaxed seven defect structures with PBEsol, and then, with r²SCAN+rVV10, the best at each charge that the defect held. A relaxation stops, often at its first step in the second functional, once it is predicted to gain under 4 meV more in the first or 8 meV in the second, and that gain is counted. One that runs out of steps may have up to 50 meV left. The size correction (after Kumagai and Oba) uses a static permittivity of 11.8 to 14.0 by axis, from our DFT code's perturbation theory with r²SCAN. That functional gives this crystal a direct gap of only 0.52 eV, so the permittivity is a rough one, from a coarse k-mesh that avoids the points of high symmetry. Of two sites it is on the one that is lowest at a charge of −1, by 0.03 eV in PBEsol. Its other charges were started only there, and on another site its levels may differ.", "VASP then ran HSE06 on two of the defect's structures and on the perfect cell, with the atoms held. Those are the states that were stable in r²SCAN or might become so, and the hybrid hasn't tested any other charge. The valence-band top is the perfect cell's highest level, moved by r²SCAN's step from its k-point to the true top, and the gap of 0.9 eV is HSE06's by our DFT code. These values leave out spin–orbit coupling, which narrows the ground state's gap by 0.15 eV.", "As the Fermi level rises through the gap, the defect's charge goes from 0 to −1. (0/−1) is shallow: no deeper state of its hole was found, and a hydrogen-like model with a calculated band mass of 0.32 free-electron masses binds it by roughly 0.027 eV. No positive state was found to be stable in the gap.", "Counting from the valence-band top, the study from r²SCAN+rVV10's energies, in the same gap, has (0/−1) shallow, about 0.027 eV from the valence-band top by a hydrogen-like model.", "At a charge of −1, its 4 nearest Te (at first 2.54 Å away) move about 0.15 Å inwards.", "In HSE06 some of the charge is in a band at a charge of 0, so that state is left out.", "These further numbers aren't settled. A state at a charge of 0 isn't counted, since some of the charge is in a band. If it is counted, then by HSE06's own states, at 0 and −1, (0/−1) lies 0.10 eV above the valence-band top. The energy of so spread a hole depends on the cell. At its one k-point, the perfect crystal's highest filled level lies 0.07 eV below the valence-band top, and the hole gains up to 0.11 eV by exchange with itself.", "The remaining notes are on the crystal's structure and ground state.", "Only estimates put some other structures of this formula higher, so one may still be lower. They rest on stored DFT results in our DFT code's r²SCAN, shifted by a fit to the scale of our DFT code's r²SCAN+rVV10. Only the shift depends on structures that a learned potential relaxed."], "on_the_method": {"known_error": "This sort of defect wasn't checked systematically, but donors' levels deeper than 0.1 eV were 0.3 eV from measured ones on average, and anion vacancies' 0.5 eV."}}, "run_times": {"this_property": ["Our DFT code, r²SCAN single point (12 atoms, 36 k-points): 15 s on 4 vCPUs (Intel Xeon 6975P-C).", "Our DFT code, r²SCAN single point (12 atoms, 135 k-points): 18 s on 16 vCPUs (AMD EPYC).", "Our DFT code, r²SCAN single point with band energies (12 atoms, 80 k-points, bands at 146 k-points): 3 s on one H100 GPU.", "Our DFT code, r²SCAN single point with band energies (12 atoms, 80 k-points, bands at 37 k-points): 42 s on 4 vCPUs (Intel Xeon Platinum 8488C).", "Our DFT code, r²SCAN single point with band energies (12 atoms, 80 k-points, bands at 15 k-points): 9 s on 16 vCPUs (AMD EPYC).", "Our DFT code, HSE06 single point with band energies (12 atoms, 60 k-points, bands at 4 k-points): 4.3 min on 16 vCPUs (AMD EPYC).", "Our DFT code, HSE06 single point (12 atoms, 60 k-points): 3.3 min on 16 vCPUs (AMD EPYC).", "Our DFT code, r²SCAN single point with band energies (12 atoms, 4×4×4 k-mesh, bands at 4 k-points): 17 s on 4 vCPUs (Intel Xeon 6975P-C).", "Our DFT code, r²SCAN DFPT permittivity and Born charges with their ground state (12 atoms, 3×3×3 k-mesh): 14 min on 4 vCPUs (Intel Xeon 6975P-C).", "Our DFT code, r²SCAN DFPT Γ-point phonons with their ground state (12 atoms, 3×3×3 k-mesh): 40 min on 16 vCPUs (Intel Xeon).", "pydefect, finite-size charge corrections, 7 runs: 2 to 3 s each on 4 vCPUs, summing to 15 s.", "Its runs, timed or not, include those on the perfect crystal, and the semilocal search for the defect's structures."]}}